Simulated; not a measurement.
{"series": "Guests put into the same voids of amorphous Cu₅₀Zr₅₀, in which only the guest changes", "guest": "V", "host": "amorphous Cu₅₀Zr₅₀", "what": "One extra V atom, put in turn into each cell's roomiest void and the roomiest that lies 4.5 Å or more from that, and the lowest way that was found out of the place in which it comes to rest. That can be the site of a host atom, which it has pushed away. These are single hops, often uphill or with neighbours moving too, and not a path across the film.", "method": "Plane-wave PAW DFT in our DFT code, in neutral cells at the host's own lattice, with a Gaussian smearing of 0.1 eV and no vibrational terms. r²SCAN relaxed the atoms to about 0.025 eV/Å, and ran climbing-image elastic bands to 0.06, at the one k-point (¼, ¼, ¼) and without the program's default test that a top has only one unstable direction. Its energies are single points with a search for lower electronic states, on a shifted 2×2×2 mesh, with a smooth cutoff centred on 510 eV, and are extrapolated to no smearing. PBEsol and RPBE have the same structures, scaled to the host's volume in that functional, with no relaxation or search of their own, so a very low barrier can come out negative. They start from r²SCAN's state, or for a foreign guest from V to Ni afresh, with a moment on it.", "search": "The learned potential PET-MAD-S 1.6 let the guest fall, up to six times, to any lower state that it found within 2 Å or behind a barrier under 0.3 eV. It then pulled it in up to 16 directions until it rested in a well 2 Å or more away, and relaxed up to six of those paths. r²SCAN ran up to four of the lowest. From r²SCAN's start, another learned potential then made bands to up to 32 points around the guest, and r²SCAN ran up to three of the lowest. Where r²SCAN met a lower start, both searches proposed again from there, for up to six rounds in all. r²SCAN's lowest band from the last start that moves the guest 1.8 Å or more is given, with any that ends in a well preferred. In 1 of the voids a like guest's result pointed to a much lower path or site, so its path, or its whole structure with this guest in its place, was tried too, with more rounds from any lower start. ", "definitions": "The solution energy is the cell's with the guest, less the host's and that of an atom of the guest's element. Where the host relaxed to a lower state once the guest was taken out, that state is the reference (host_settled_by_eV). The barrier is the path's top over its start, and the top over the element is the sum of those two. Any settling of the glass along the path counts in its top and end. An element's reference is its crystal, relaxed in each functional: body-centred cubic V. A rate is (kT/h) exp(−barrier/kT), with that prefactor assumed, for a guest that is already at the start. It ignores the hop back, and so is no rate of diffusion. Neighbours lie within 0.45 Å of the sum of the two covalent radii. Charges and volumes are Bader's, and are null where the program warned of unstable basins at or beside the guest, and for Be, whose charges proved erratic. Moments are Hirshfeld's, and in a host that is otherwise no magnet a small one on the cell alone may be an artefact. atoms_near lists those within 3.6 Å of the guest, by their x, y and z from it in Å. band is at the one k-point, and gives each image's distance of the guest from its start in Å, and its energy in eV. Of the other bands, an unfinished one was usually stopped as too high, so its top is no saddle, and one to no well ends under 0.05 eV below its top. band's_warnings are the program's own codes. estimated_change_at_a_relaxed_volume_eV comes from the pressures and the bulk modulus, and isn't included in any value.", "lab_check": "This missed its check. In 16 scored cases in glasses of metals alone, the main method's mean barrier was on average 48% from the measured activation energy of diffusion (Hahn et al., 1987; Dörner and Mehrer, 1991; Sharma et al., 1994; Faupel et al., 2003; Rigoni et al., 2024), and too low in all, where our mark was 20%. So these single hops' barriers and rates shouldn't be taken for those of long-range diffusion. Changes between guests in one glass were off by a mean of 0.18 eV, or 65% of their measured size, and 8 of the 8 over 0.3 eV had the right sign. Ag's mean barrier in CuZr was 32% over a doubtful measurement that we had set aside beforehand. No solution energy was checked.", "known_errors": "Sites differ, so in nitrides and carbides a case's mean solution energy has a standard error of about 0.24 eV (34% of its typical size), and its mean barrier one of 0.23 eV (18%). In other hosts those are 0.16 eV (26%) and 0.18 eV (16%). A missed path leaves a barrier too high, and a missed site leaves a solution energy too high and usually its barrier too low. A settling of the glass that no run exposed counts as binding, and leaves a solution energy too low. The later rounds of the search lowered the first round's top by over 0.1 eV in 161 of 791 voids. In 5% of hops the motion across the top is chiefly the host's, so the barrier of the guest's own step may differ. In 15 cases, a search twice as hard from another seed moved 90 solution energies by a mean of 0.24 eV (31% of their mean size): 22 down and 14 up by over 0.1 eV, and at worst by 2.0. It moved 88 barriers by a mean of 0.29 eV (22% of their mean size): 22 down and 24 up by over 0.1 eV, and at worst by 2.5. It moved those 15 cases' mean barriers by a mean of 0.16 eV (12% of their mean size). Going from the one k-point to the mesh moved 1309 barriers of voids and vacancies by a mean of 0.05 eV (5% of their mean size), and a 3×3×3 mesh then moved 16 voids' barriers by a mean of 0.02 eV (1% of their mean size). VASP's r²SCAN, on the same structures, differed from 23 barriers by a mean of 0.005 eV (0.5% of their mean size). The test of a top's order left 13 voids' barriers unchanged, 12 of them in metallic glasses. Three more, in trial cells of nitrides, gave no comparison, as the repeat found a lower start. No larger cell was tried.", "the_host": {"cells": "3 periodic cells with no surface, chosen from four or five for a low energy and no strong Bragg peak, though so small a cell can be partly ordered or demixed. Learned potentials quenched them from the melt (NEP89, under 1 GPa, at about 1 and 6 K/ps). The learned PET-MAD-S 1.6 annealed each briefly and kept whichever of 530 or more local disturbances, swaps of unlike atoms among them, lowered it, and r²SCAN relaxed it to about zero stress. Such a glass can still settle further, and a deposited film can be more porous, less pure or crystalline.", "atoms_in_a_cell": {"Cu": 50, "Zr": 50}, "in_r²SCAN_without_spin": {"density_g_cm3": 7.39, "one_cell's_rough_bulk_modulus_GPa": 120, "states_at_the_Fermi_level_per_eV_and_atom": 0.82}}, "over_the_voids": {"solution_energy_eV": {"count": 6, "mean": {"PBEsol": 0.74, "RPBE": 0.67}, "r²SCAN's_range": [0.92], "r²SCAN's_standard_error": 0.16, "methods'_agreement_beyond_0.05_eV": {"on_each_member's_sign": {"agree": 5, "disagree": 1}, "on_each_pair's_order": {"agree": 5, "disagree": 5, "too_close_to_tell": 5}}}, "barrier_eV": {"count": 6, "mean": {"r²SCAN": 0.79, "PBEsol": 0.75, "RPBE": 0.71}, "r²SCAN's_range": [0.43, 1.48], "r²SCAN's_standard_error": 0.15, "methods'_agreement_beyond_0.05_eV": {"on_each_member's_sign": {"agree": 6, "disagree": 0}, "on_each_pair's_order": {"agree": 9, "disagree": 0, "too_close_to_tell": 6}}}, "top_over_the_element_eV": {"count": 6, "mean": {"PBEsol": 1.49, "RPBE": 1.38}, "r²SCAN's_range": [1.12, 1.44], "r²SCAN's_standard_error": 0.05, "methods'_agreement_beyond_0.05_eV": {"on_each_member's_sign": {"agree": 6, "disagree": 0}, "on_each_pair's_order": {"agree": 5, "disagree": 6, "too_close_to_tell": 4}}}}, "voids": [{"cell": 1, "solution_energy_eV": {"r²SCAN": 0.92, "PBEsol": 0.82, "RPBE": 0.75}, "barrier_eV": {"r²SCAN": 0.49, "PBEsol": 0.62, "RPBE": 0.64}, "top_over_the_element_eV": {"r²SCAN": 1.41, "PBEsol": 1.43, "RPBE": 1.39}, "end_over_start_eV": {"r²SCAN": -0.11, "PBEsol": 0.02, "RPBE": 0.07}, "log10_of_the_hop's_rate_per_s": {"100 °C": {"r²SCAN": 6.3, "PBEsol": 4.6, "RPBE": 4.3, "spread": 2.0}, "400 °C": {"r²SCAN": 9.5, "PBEsol": 8.5, "RPBE": 8.4, "spread": 1.1}}, "in_r²SCAN": {"start's_distance_from_the_void_Å": 0.1, "at_the_start": {"neighbours": {"Cu": {"count": 1, "shortest_Å": 2.99, "mean_Å": 2.99}, "Zr": {"count": 8, "shortest_Å": 2.51, "mean_Å": 2.76}}, "charge_e": -1.3, "volume_Å³": 21.0, "moment_μB": 0.8, "cell's_moment_μB": 0.3, "moment's_size_in_each_method_μB": {"r²SCAN": 0.8, "PBEsol": 0.0, "RPBE": 0.0}, "atoms_near": "Zr 2.33 -0.73 0.59; Zr -1.37 1.97 -0.93; Zr -0.13 0.47 2.56; Zr 0.29 -1.95 -1.73; Zr -2.66 -0.75 0.11; Zr 1.63 0.84 -2.22; Zr 1.58 2.36 0.90; Cu -1.26 -0.01 -2.72; Zr -0.49 -2.60 1.63"}, "host_atoms_displaced_over_1_Å_at_the_start": {}, "rise_in_the_cell's_pressure_on_insertion_GPa": 1.12, "estimated_change_at_a_relaxed_volume_eV": {"solution_energy": -0.06, "barrier": -0.01}, "at_the_top": {"neighbours": {"Cu": {"count": 3, "shortest_Å": 2.88, "mean_Å": 2.99}, "Zr": {"count": 8, "shortest_Å": 2.46, "mean_Å": 2.91}}, "charge_e": -0.71, "volume_Å³": 18.9, "moment_μB": 1.5, "cell's_moment_μB": 2.6, "moment's_size_in_each_method_μB": {"r²SCAN": 1.5, "PBEsol": 0.0, "RPBE": 0.6}, "atoms_near": "Zr 0.03 -0.16 -2.45; Zr -0.76 -1.26 1.99; Zr 2.37 1.07 0.46; Zr -2.69 0.65 0.19; Cu 1.94 -1.93 0.89; Zr -0.14 1.93 2.13; Cu 0.83 -2.68 -1.12; Zr -1.81 -2.31 -0.72; Cu 1.49 -0.14 2.69; Zr -1.06 3.08 -0.81"}, "moving_most_across_the_top": "the guest", "at_the_end": {"neighbours": {"Cu": {"count": 6, "shortest_Å": 2.43, "mean_Å": 2.59}, "Zr": {"count": 5, "shortest_Å": 2.71, "mean_Å": 2.91}}, "charge_e": 0.12, "volume_Å³": 14.9, "moment_μB": 1.7, "cell's_moment_μB": 2.3, "moment's_size_in_each_method_μB": {"r²SCAN": 1.7, "PBEsol": 0.6, "RPBE": 1.3}}, "jump_Å": 3.0, "neighbours_left_behind": 6, "other_atoms_that_moved_over_1_Å": ["Zr 1.1"], "band": [[0.0, 0.0], [0.3, 0.13], [0.8, 0.38], [1.5, 0.6], [1.9, 0.57], [2.3], [2.8, 0.46], [3.0, 0.11], [3.0, 0.02]], "band's_warnings": ["neb_electronic_states"], "other_bands'_tops_eV": ["0.60", "0.68", "0.68", "0.82 (unfinished)", "0.88 (unfinished)"], "moved_with_spin": true, "rise_in_the_cell's_pressure_from_start_to_top_GPa": 0.06}}, {"cell": 1, "took_the_site_of_a_host_atom": "Zr", "solution_energy_eV": {"PBEsol": 0.32, "RPBE": 0.14}, "barrier_eV": {"r²SCAN": 1.48, "PBEsol": 1.29, "RPBE": 1.23}, "top_over_the_element_eV": {"PBEsol": 1.61, "RPBE": 1.37}, "end_over_start_eV": {"r²SCAN": 1.25, "PBEsol": 1.23, "RPBE": 1.02}, "log10_of_the_hop's_rate_per_s": {"100 °C": {"r²SCAN": -7.1, "PBEsol": -4.5, "RPBE": -3.7, "spread": 3.4}, "400 °C": {"r²SCAN": 2.0, "PBEsol": 3.5, "RPBE": 3.9, "spread": 1.9}}, "in_r²SCAN": {"start's_distance_from_the_void_Å": 2.0, "at_the_start": {"neighbours": {"Cu": {"count": 6, "shortest_Å": 2.58, "mean_Å": 2.79}, "Zr": {"count": 8, "shortest_Å": 2.7, "mean_Å": 3.19}}, "charge_e": 0.34, "volume_Å³": 15.3, "moment_μB": 2.3, "cell's_moment_μB": 1.9, "moment's_size_in_each_method_μB": {"r²SCAN": 2.3, "PBEsol": 1.7, "RPBE": 2.1}, "atoms_near": "Cu -0.97 -1.79 -1.59; Cu -1.33 2.04 -1.17; Zr -0.73 -0.09 2.60; Cu 1.87 -1.35 1.48; Cu -2.46 -1.20 0.65; Cu 1.32 1.99 -1.68; Cu -2.32 1.47 1.07; Zr 2.94 0.53 -0.14; Zr -0.28 -2.85 0.86; Zr 0.16 2.93 0.73; Zr -0.30 0.41 -3.12; Zr 2.15 -2.26 -1.40"}, "host_atoms_displaced_over_1_Å_at_the_start": {"Cu": 1, "Zr": 1}, "rise_in_the_cell's_pressure_on_insertion_GPa": 1.19, "estimated_change_at_a_relaxed_volume_eV": {"solution_energy": -0.06, "barrier": -0.06}, "at_the_top": {"neighbours": {"Cu": {"count": 4, "shortest_Å": 2.43, "mean_Å": 2.57}, "Zr": {"count": 6, "shortest_Å": 2.65, "mean_Å": 3.01}}, "charge_e": 0.21, "volume_Å³": 15.8, "moment_μB": 2.0, "cell's_moment_μB": 1.9, "moment's_size_in_each_method_μB": {"r²SCAN": 2.0, "PBEsol": 0.6, "RPBE": 1.5}, "atoms_near": "Cu 0.77 -1.47 -1.78; Cu 0.32 2.28 -1.13; Cu -0.63 2.16 1.37; Cu -0.73 -1.85 1.72; Zr 1.13 0.34 2.37; Zr -1.87 0.35 -1.92; Zr 1.55 -2.48 0.69; Zr -2.68 0.30 1.40; Zr -1.59 -2.64 -0.92; Zr 1.23 0.80 -3.15"}, "moving_most_across_the_top": "the guest", "at_the_end": {"neighbours": {"Cu": {"count": 6, "shortest_Å": 2.45, "mean_Å": 2.65}, "Zr": {"count": 6, "shortest_Å": 2.78, "mean_Å": 2.97}}, "charge_e": 0.33, "volume_Å³": 14.0, "moment_μB": 2.1, "cell's_moment_μB": 4.2, "moment's_size_in_each_method_μB": {"r²SCAN": 2.1, "PBEsol": 1.1, "RPBE": 1.7}}, "jump_Å": 2.48, "neighbours_left_behind": 7, "other_atoms_that_moved_over_1_Å": ["Cu 1.9", "Zr 1.0"], "band": [[0.0, 0.0], [0.0, 0.22], [0.2, 0.82], [0.8, 1.35], [1.4, 1.47], [1.4, 1.49], [1.0, 1.45], [1.7, 1.5], [2.1, 1.43], [2.4, 1.31], [2.5, 1.22]], "other_bands'_tops_eV": ["1.50", "2.20", "2.09 (unfinished)", "2.62 (unfinished)", "2.69 (unfinished)", "2.92 (unfinished)"], "moved_with_spin": true, "rise_in_the_cell's_pressure_from_start_to_top_GPa": 0.47}}, {"cell": 2, "solution_energy_eV": {"r²SCAN": 0.62, "PBEsol": 0.84, "RPBE": 0.77}, "barrier_eV": {"r²SCAN": 0.82, "PBEsol": 0.76, "RPBE": 0.65}, "top_over_the_element_eV": {"r²SCAN": 1.44, "PBEsol": 1.61, "RPBE": 1.42}, "end_over_start_eV": {"r²SCAN": 0.63, "PBEsol": 0.61, "RPBE": 0.52}, "log10_of_the_hop's_rate_per_s": {"100 °C": {"r²SCAN": 1.8, "PBEsol": 2.6, "RPBE": 4.1, "spread": 2.3}, "400 °C": {"r²SCAN": 7.0, "PBEsol": 7.4, "RPBE": 8.3, "spread": 1.3}}, "in_r²SCAN": {"start's_distance_from_the_void_Å": 0.5, "at_the_start": {"neighbours": {"Cu": {"count": 4, "shortest_Å": 2.47, "mean_Å": 2.74}, "Zr": {"count": 6, "shortest_Å": 2.62, "mean_Å": 2.8}}, "charge_e": null, "moment_μB": 2.0, "cell's_moment_μB": 4.3, "moment's_size_in_each_method_μB": {"r²SCAN": 2.0, "PBEsol": 0.8, "RPBE": 1.6}, "atoms_near": "Cu 0.03 -1.51 1.96; Cu -0.61 -0.93 -2.25; Zr 2.24 -1.14 -0.75; Zr -0.69 1.11 2.29; Zr 0.91 1.42 -2.28; Zr -2.33 -1.61 -0.14; Zr -2.19 1.67 -0.92; Cu 0.04 -2.87 -0.49; Zr 2.13 1.90 0.73; Cu -0.14 3.07 0.08; Cu -2.40 -1.08 2.45"}, "host_atoms_displaced_over_1_Å_at_the_start": {}, "rise_in_the_cell's_pressure_on_insertion_GPa": 0.92, "estimated_change_at_a_relaxed_volume_eV": {"solution_energy": -0.04, "barrier": 0.0}, "at_the_top": {"neighbours": {"Cu": {"count": 5, "shortest_Å": 2.39, "mean_Å": 2.59}, "Zr": {"count": 7, "shortest_Å": 2.74, "mean_Å": 3.23}}, "charge_e": null, "moment_μB": 2.2, "cell's_moment_μB": 4.4, "moment's_size_in_each_method_μB": {"r²SCAN": 2.2, "PBEsol": 1.5, "RPBE": 2.0}, "atoms_near": "Cu 0.19 0.44 -2.34; Cu 1.28 -2.10 0.14; Cu 1.23 -0.34 2.23; Cu -1.40 0.16 2.18; Zr -2.69 0.19 -0.49; Zr 2.90 0.22 0.08; Cu -1.04 -2.74 -0.25; Zr 0.50 2.20 1.92; Zr -1.04 3.08 -0.84; Zr 1.77 2.52 -1.67; Zr 1.87 -1.66 -2.53; Zr -0.32 -2.33 2.67; Cu -2.38 2.33 1.28"}, "moving_most_across_the_top": "the guest", "at_the_end": {"neighbours": {"Cu": {"count": 7, "shortest_Å": 2.41, "mean_Å": 2.67}, "Zr": {"count": 7, "shortest_Å": 2.72, "mean_Å": 3.4}}, "charge_e": null, "moment_μB": 2.2, "cell's_moment_μB": 4.0, "moment's_size_in_each_method_μB": {"r²SCAN": 2.2, "PBEsol": 1.5, "RPBE": 2.0}}, "jump_Å": 2.47, "neighbours_left_behind": 4, "other_atoms_that_moved_over_1_Å": ["Zr 1.8", "Cu 1.7", "Cu 1.3"], "band": [[0.0, 0.0], [0.2, 0.09], [0.3, 0.3], [0.4, 0.45], [0.7, 0.62], [1.1, 0.63], [1.3, 0.85], [1.6], [2.2, 0.75], [2.5, 0.7]], "band's_warnings": ["neb_electronic_states"], "other_bands'_tops_eV": ["0.97", "1.02", "1.16", "1.31", "1.31 (unfinished)"], "moved_with_spin": true, "rise_in_the_cell's_pressure_from_start_to_top_GPa": -0.01}}, {"cell": 2, "took_the_site_of_a_host_atom": "Zr", "solution_energy_eV": {"r²SCAN": 0.72, "PBEsol": 0.85, "RPBE": 0.76}, "barrier_eV": {"r²SCAN": 0.7, "PBEsol": 0.67, "RPBE": 0.64}, "top_over_the_element_eV": {"r²SCAN": 1.42, "PBEsol": 1.52, "RPBE": 1.41}, "end_over_start_eV": {"r²SCAN": 0.49, "PBEsol": 0.64, "RPBE": 0.53}, "log10_of_the_hop's_rate_per_s": {"100 °C": {"r²SCAN": 3.4, "PBEsol": 3.9, "RPBE": 4.2, "spread": 0.8}, "400 °C": {"r²SCAN": 7.9, "PBEsol": 8.2, "RPBE": 8.3, "spread": 0.4}}, "host_settled_by_eV": {"r²SCAN": 0.06}, "in_r²SCAN": {"start's_distance_from_the_void_Å": 3.0, "at_the_start": {"neighbours": {"Cu": {"count": 4, "shortest_Å": 2.41, "mean_Å": 2.76}, "Zr": {"count": 8, "shortest_Å": 2.53, "mean_Å": 3.07}}, "charge_e": null, "moment_μB": 1.9, "cell's_moment_μB": 0.2, "moment's_size_in_each_method_μB": {"r²SCAN": 2.0, "PBEsol": 0.9, "RPBE": 1.5}}, "host_atoms_displaced_over_1_Å_at_the_start": {"Cu": 1, "Zr": 1}, "rise_in_the_cell's_pressure_on_insertion_GPa": 0.88, "estimated_change_at_a_relaxed_volume_eV": {"solution_energy": -0.04, "barrier": -0.02}, "at_the_top": {"neighbours": {"Cu": {"count": 4, "shortest_Å": 2.39, "mean_Å": 2.58}, "Zr": {"count": 7, "shortest_Å": 2.6, "mean_Å": 2.98}}, "charge_e": null, "moment_μB": 1.8, "cell's_moment_μB": 2.8, "moment's_size_in_each_method_μB": {"r²SCAN": 1.8, "PBEsol": 0.5, "RPBE": 1.3}, "atoms_near": "Cu -0.64 -1.63 -1.62; Zr 2.58 0.32 0.02; Cu 1.31 -1.99 1.05; Cu 0.69 2.29 1.09; Zr -1.50 0.64 2.16; Cu 1.14 0.07 2.47; Zr 0.05 1.32 -2.39; Zr -2.71 -0.11 -0.67; Zr -1.38 -2.39 1.28; Zr -1.60 2.87 -0.21"}, "moving_most_across_the_top": "Cu, 2.4 Å from the guest", "at_the_end": {"neighbours": {"Cu": {"count": 4, "shortest_Å": 2.45, "mean_Å": 2.74}, "Zr": {"count": 8, "shortest_Å": 2.83, "mean_Å": 3.03}}, "charge_e": null, "moment_μB": 2.2, "cell's_moment_μB": 0.2, "moment's_size_in_each_method_μB": {"r²SCAN": 2.2, "PBEsol": 1.3, "RPBE": 1.8}}, "jump_Å": 2.79, "neighbours_left_behind": 7, "other_atoms_that_moved_over_1_Å": ["Cu 2.5"], "band": [[0.0, 0.0], [0.3, 0.13], [0.8, 0.47], [1.2, 0.43], [1.5, 0.36], [1.6, 0.45], [1.9, 0.65], [2.1, 0.52], [2.2, 0.47], [2.5, 0.45], [2.8, 0.42]], "band's_warnings": ["neb_end_point"], "other_bands'_tops_eV": ["1.13", "1.21", "1.39", "1.24 (unfinished)", "1.45 (unfinished)"], "moved_with_spin": true, "rise_in_the_cell's_pressure_from_start_to_top_GPa": 0.25}}, {"cell": 3, "solution_energy_eV": {"PBEsol": 0.88, "RPBE": 0.82}, "barrier_eV": {"r²SCAN": 0.79, "PBEsol": 0.62, "RPBE": 0.65}, "top_over_the_element_eV": {"r²SCAN": 1.35, "PBEsol": 1.51, "RPBE": 1.47}, "end_over_start_eV": {"r²SCAN": 0.38, "PBEsol": 0.46, "RPBE": 0.37}, "log10_of_the_hop's_rate_per_s": {"100 °C": {"r²SCAN": 2.2, "PBEsol": 4.5, "RPBE": 4.1, "spread": 2.3}, "400 °C": {"r²SCAN": 7.2, "PBEsol": 8.5, "RPBE": 8.3, "spread": 1.3}}, "in_r²SCAN": {"start's_distance_from_the_void_Å": 1.3, "at_the_start": {"neighbours": {"Cu": {"count": 6, "shortest_Å": 2.44, "mean_Å": 2.86}, "Zr": {"count": 6, "shortest_Å": 2.59, "mean_Å": 2.84}}, "charge_e": null, "moment_μB": 1.8, "cell's_moment_μB": 1.4, "moment's_size_in_each_method_μB": {"r²SCAN": 1.8, "PBEsol": 0.5, "RPBE": 1.3}}, "host_atoms_displaced_over_1_Å_at_the_start": {"Cu": 1}, "rise_in_the_cell's_pressure_on_insertion_GPa": 1.21, "estimated_change_at_a_relaxed_volume_eV": {"solution_energy": -0.07, "barrier": 0.0}, "at_the_top": {"neighbours": {"Cu": {"count": 2, "shortest_Å": 2.41, "mean_Å": 2.46}, "Zr": {"count": 7, "shortest_Å": 2.53, "mean_Å": 2.87}}, "charge_e": -0.43, "volume_Å³": 17.8, "moment_μB": 1.6, "cell's_moment_μB": 2.1, "moment's_size_in_each_method_μB": {"r²SCAN": 1.6, "PBEsol": 0.0, "RPBE": 0.5}, "atoms_near": "Cu 0.18 -0.38 2.37; Cu -2.04 0.54 1.37; Zr 0.05 2.38 -0.85; Zr 1.48 -2.20 -0.44; Zr -0.86 0.10 -2.73; Zr 2.44 1.03 1.09; Zr -2.37 -1.49 -0.63; Zr 2.22 0.44 -1.92; Cu -1.87 -1.87 1.98; Zr -0.28 2.53 2.14"}, "moving_most_across_the_top": "the guest", "at_the_end": {"neighbours": {"Cu": {"count": 4, "shortest_Å": 2.48, "mean_Å": 2.86}, "Zr": {"count": 9, "shortest_Å": 2.66, "mean_Å": 3.1}}, "charge_e": -0.2, "volume_Å³": 17.6, "moment_μB": 2.1, "cell's_moment_μB": 4.2, "moment's_size_in_each_method_μB": {"r²SCAN": 2.1, "PBEsol": 0.6, "RPBE": 1.6}}, "jump_Å": 2.19, "neighbours_left_behind": 5, "other_atoms_that_moved_over_1_Å": ["Zr 2.1", "Cu 1.5", "Zr 1.0"], "band": [[0.0, 0.0], [0.1, 0.08], [0.1, 0.14], [0.3, 0.26], [0.8, 0.48], [1.1, 0.74], [1.5], [1.9, 0.76], [2.1], [2.1, 0.5], [2.2, 0.4]], "band's_warnings": ["neb_electronic_states"], "other_bands'_tops_eV": ["1.24", "1.24", "1.47 (unfinished)", "1.63 (unfinished)", "1.70 (unfinished)"], "moved_with_spin": true, "rise_in_the_cell's_pressure_from_start_to_top_GPa": -0.01}}, {"cell": 3, "solution_energy_eV": {"r²SCAN": 0.69, "PBEsol": 0.75, "RPBE": 0.74}, "barrier_eV": {"r²SCAN": 0.43, "PBEsol": 0.53, "RPBE": 0.48}, "top_over_the_element_eV": {"r²SCAN": 1.12, "PBEsol": 1.28, "RPBE": 1.22}, "end_over_start_eV": {"r²SCAN": -0.15, "PBEsol": 0.08, "RPBE": -0.1}, "log10_of_the_hop's_rate_per_s": {"100 °C": {"r²SCAN": 7.1, "PBEsol": 5.8, "RPBE": 6.5, "spread": 1.3}, "400 °C": {"r²SCAN": 9.9, "PBEsol": 9.2, "RPBE": 9.6, "spread": 0.7}}, "in_r²SCAN": {"start's_distance_from_the_void_Å": 0.8, "at_the_start": {"neighbours": {"Cu": {"count": 3, "shortest_Å": 2.67, "mean_Å": 2.83}, "Zr": {"count": 8, "shortest_Å": 2.51, "mean_Å": 2.89}}, "charge_e": null, "moment_μB": 1.8, "cell's_moment_μB": 0.5, "moment's_size_in_each_method_μB": {"r²SCAN": 1.7, "PBEsol": 0.0, "RPBE": 1.1}, "atoms_near": "Zr 0.44 0.57 -2.40; Zr 0.87 0.77 2.28; Cu -0.91 2.35 -0.89; Zr 0.95 -2.35 0.91; Zr -2.46 0.75 0.80; Cu 0.56 -2.03 -1.78; Zr 2.94 -0.27 -0.42; Zr -2.00 -2.28 -0.40; Cu -2.28 0.58 -1.96; Zr 1.68 2.70 -0.23; Zr -1.43 -1.65 2.69; Cu -0.74 3.06 1.45"}, "host_atoms_displaced_over_1_Å_at_the_start": {}, "rise_in_the_cell's_pressure_on_insertion_GPa": 0.98, "estimated_change_at_a_relaxed_volume_eV": {"solution_energy": -0.04, "barrier": -0.01}, "at_the_top": {"neighbours": {"Cu": {"count": 3, "shortest_Å": 2.68, "mean_Å": 2.94}, "Zr": {"count": 8, "shortest_Å": 2.52, "mean_Å": 2.93}}, "charge_e": null, "moment_μB": 1.7, "cell's_moment_μB": 0.3, "moment's_size_in_each_method_μB": {"r²SCAN": 1.7, "PBEsol": 0.0, "RPBE": 1.0}, "atoms_near": "Zr -1.23 1.95 1.03; Zr -0.43 -2.29 -1.11; Cu -0.96 1.61 -1.91; Zr 2.24 -1.53 0.74; Zr -0.11 -0.52 2.79; Zr 1.89 1.18 -1.90; Zr 2.05 1.47 1.64; Cu 2.01 -1.37 -1.88; Cu 0.56 2.96 -0.63; Zr -2.89 -0.17 -1.43; Cu -1.40 -2.73 1.50; Zr -2.91 -0.61 1.84"}, "moving_most_across_the_top": "Cu, 3.4 Å from the guest", "at_the_end": {"neighbours": {"Cu": {"count": 5, "shortest_Å": 2.83, "mean_Å": 3.02}, "Zr": {"count": 8, "shortest_Å": 2.8, "mean_Å": 3.1}}, "charge_e": -0.04, "volume_Å³": 18.5, "moment_μB": 2.3, "cell's_moment_μB": 3.6, "moment's_size_in_each_method_μB": {"r²SCAN": 2.3, "PBEsol": 1.4, "RPBE": 2.0}}, "jump_Å": 2.78, "neighbours_left_behind": 4, "other_atoms_that_moved_over_1_Å": ["Zr 2.6", "Cu 2.5", "Cu 2.4"], "band": [[0.0, 0.0], [0.4, 0.05], [0.9, 0.07], [1.2, 0.27], [1.4, 0.44], [1.6], [1.6, 0.44], [1.7, 0.51], [2.0, 0.19], [2.4, -0.08], [2.8, -0.22]], "band's_warnings": ["neb_electronic_states"], "other_bands'_tops_eV": ["0.87 (unfinished)", "0.87 (unfinished)", "1.03 (unfinished)", "1.08 (unfinished)", "1.30 (unfinished)"], "moved_with_spin": true, "rise_in_the_cell's_pressure_from_start_to_top_GPa": 0.07}}], "run_times": ["a search for paths on the learned potential PET-MAD-S 1.6 (101 atoms): 2,341 s on 16 vCPUs (AMD EPYC).", "r²SCAN relaxations and elastic bands in our DFT code, for a guest in a void, 16 runs (101 atoms): 146 to 946 s each on one H100.", "searches for saddles and their ends with a learned potential, and not DFT, 7 runs (101 atoms): 39 to 73 s each on one shared H100.", "searches for lower electronic states, and single points in r²SCAN, PBEsol and RPBE, in our DFT code, 8 runs (100 to 101 atoms): 48 to 187 s each on one H100.", "a search for paths on the learned potential PET-MAD-S 1.6, 2 runs (101 atoms): 1,177 to 1,860 s each on 4 vCPUs (AMD EPYC).", "r²SCAN relaxation of an element's crystal in our DFT code (1 atoms): 10 s on 8 vCPUs (AMD EPYC).", "PBEsol relaxation of an element's crystal in our DFT code (1 atoms): 8 s on 8 vCPUs (AMD EPYC).", "RPBE relaxation of an element's crystal in our DFT code (1 atoms): 8 s on 8 vCPUs (AMD EPYC).", "searches for lower electronic states, and single points in r²SCAN, PBEsol and RPBE, in our DFT code, 2 runs (100 atoms): 63 to 140 s each on one H200."]}